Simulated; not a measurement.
{"property": "hyperfine couplings of a paramagnetic defect, as ESR and ENDOR would see them", "host": "α-quartz SiO₂", "formula": "SiO2", "defect": "Ge on a site of Si next to S on a site of O", "symbol": "Ge_Si–S_O", "charge": 1, "spin_S": "1/2", "method": "Every coupling is calculated by DFT, and not measured, in the plane-wave PAW program VASP 6.6.1 (a patched build), with the tensors as in Szász, Hornos, Marsman and Gali (Phys. Rev. B 88, 075202). Each is under its method's name: the screened hybrid HSE06; DD-PBE0, an unscreened hybrid with a share of 1/ε∞ = 0.417 of exact exchange (with ε∞ from r²SCAN in our DFT code); the meta-GGA r²SCAN; or the GGA PBEsol. With less exact exchange a trapped carrier tends to spread further. The cell has 144 sites, on r²SCAN's lattice from our DFT code, with the Γ point alone, a cutoff of 400 eV and the PAW files Ge_d_GW, O, S_GW and Si_GW. The starting structure and the spin came from an earlier search over sites, shapes and spins, in r²SCAN and HSE06 in our DFT code. HSE06 relaxed it at that spin, aiming at forces under 0.05 eV/Å. Each method was then made self-consistent at that one structure and spin, from HSE06's orbitals. The contact term includes VASP's perturbative term for the core's polarisation at O, which VASP finds with a GGA's potential in every method. It leaves out the frozen core's polarisation at Ge, S and Si. The calculation is scalar-relativistic, with no spin–orbit coupling, and so has no g shift and no orbital term. It has no vibrations either. Nuclear spins, moments and abundances are from EasySpin's table, after Stone (IAEA INDC(NDS)-0658 and 0650).", "lab_check": "For nuclei other than transition-metal guests' own, the method passed its check against 73 measured couplings of 45 centres: HSE06's median error in a coupling's size was 7%, with 65 within 30%. DD-PBE0's was 7%, r²SCAN's 10% and PBEsol's 19%. HSE06's median error in 16 measured quadrupole couplings' sizes was 8%, and 58 of 71 centres had the point group of their source's model. Signs weren't checked, and many of the measured values were read from abstracts or from others' tables. Another 8 measured centres have no finished calculation.", "known_error": "In tests in HSE06 on a few centres, the largest coupling of the atom with the most spin changed by up to 7% in a cell twice as large (5 centres, in SiC, AlN, Si₃N₄ and HfO₂), by up to 3% with a higher cutoff and finer grids (9 centres), and by under 1% when relaxed further (10). In the first two of those tests, weaker couplings changed by up to 11% and 6%. All of those were at the Γ point. For five more centres in smaller cells of InGaZnO₄, In₂O₃ and ZnO, three of them at a mean-value point, the higher cutoff and finer grids changed none by over 4%. In narrower gaps the spin reaches further, and the errors are larger: for Se⁺ in Si, in PBEsol, 512 sites on a mesh changed the nearest Si's coupling by about 20%, and a weaker one by over a factor of two. Each PAW file was tested on a few small radicals or free ions, against all-electron X2C in PySCF in the same functional, with the coupling's operator by our own code. Each isotope below has VASP's error in a for the worst test with s-like spin, and for the worst with pure p or d spin, whose a comes from polarisation alone, where there was such a test. Those errors are percentages of the all-electron HSE06 value, and a positive one lies on the side away from zero. With p or d spin, much of r²SCAN's and PBEsol's difference from HSE06 in a is this error in the core's treatment, so b and the atoms' spins compare the functionals more fairly. The field gradients weren't tested in that way. Quadrupole couplings of B, Zn, Ga, Ge and In may be somewhat off. Searching 61 defects again, with three times the random moves, found a lower state at 7 of their 183 stable charges (4%).", "definitions": "Couplings are for H = S·A·I, with the state's whole spin S, and include the sign of the isotope's magnetic moment. The isotropic part a is the contact term. The axial part b is half of the dipolar principal value of largest size, so an axial tensor has a + 2b along its axis and a − b across it. At g = 2, 28.0 MHz splits a line by 1 mT. Vzz is the electric field gradient's principal value of largest size, and η is |Vxx − Vyy|/|Vzz|. In the methods other than HSE06, b and Vzz are from the principal values whose axes lie nearest to HSE06's. An atom's spin is the net spin, in electrons, of all the space that is nearer to it than to any other atom, so a vacancy's is shared among its neighbours. The parts by angular momentum are those within its PAW sphere, which misses much of a diffuse orbital and can take in some of a neighbour's. Places are in Å from the defect's middle. They and the axes are in the Cartesian frame of the primitive cell below. A small v is a vacancy.", "structure_in_HSE06": {"in_words": "One Ge lies on a 4-fold site of Si, with 3 O at 1.70 to 1.72 Å and 1 S at 2.25 Å. One S lies 0.69 Å from a 2-fold site of O, with 1 Si at 2.18 Å, 1 Ge at 2.25 Å and 1 O at 2.82 Å. Those two atoms are 2.25 Å apart.", "atoms_as_element_x_y_z_spin": ["Ge 0.54 0.63 -0.76 0.00", "S -0.54 -0.63 0.76 0.83", "O -0.24 2.08 -1.16 0.00", "O 2.05 0.90 0.01 0.01", "O 0.50 -0.50 -2.05 0.02", "Si -2.44 0.31 1.30 0.00"]}, "spin_on_all_atoms_by_element": {"HSE06": {"Ge": 0.0, "O": 0.17, "S": 0.83, "Si": 0.0}, "DD-PBE0": {"Ge": 0.0, "O": 0.13, "S": 0.87, "Si": 0.0}, "r²SCAN": {"Ge": -0.01, "O": 0.23, "S": 0.78, "Si": -0.01}, "PBEsol": {"Ge": 0.0, "O": 0.31, "S": 0.69, "Si": 0.0}}, "isotopes": {"³³S": {"I": "3/2", "γ/2π_MHz/T": 3.272, "Q_barn": -0.0678, "natural_abundance_percent": 0.76, "tests_on_radicals": {"with s-like spin": {"all_electron_a_in_HSE06_MHz": 230, "VASP's_error_percent": {"HSE06": 1, "r²SCAN": -3, "PBEsol": 3}}, "with pure p spin": {"all_electron_a_in_HSE06_MHz": 34.3, "VASP's_error_percent": {"HSE06": -1, "r²SCAN": -18, "PBEsol": 18}}, "VASP's_error_in_b_in_HSE06_percent": 0}}, "⁷³Ge": {"I": "9/2", "γ/2π_MHz/T": -1.49, "Q_barn": -0.19, "natural_abundance_percent": 7.73, "tests_on_radicals": {"with s-like spin": {"all_electron_a_in_HSE06_MHz": -209, "VASP's_error_percent": {"HSE06": -3, "r²SCAN": -4, "PBEsol": 0}}, "with pure p spin": {"all_electron_a_in_HSE06_MHz": -60.2, "VASP's_error_percent": {"HSE06": -12, "r²SCAN": -18, "PBEsol": 1}}, "VASP's_error_in_b_in_HSE06_percent": -1}}, "¹⁷O": {"I": "5/2", "γ/2π_MHz/T": -5.774, "Q_barn": -0.0256, "natural_abundance_percent": 0.038, "tests_on_radicals": {"with s-like spin": {"all_electron_a_in_HSE06_MHz": -275, "VASP's_error_percent": {"HSE06": 3, "r²SCAN": 15, "PBEsol": 6}}, "with pure p spin": {"all_electron_a_in_HSE06_MHz": -58.8, "VASP's_error_percent": {"HSE06": 5, "r²SCAN": 69, "PBEsol": 19}}, "VASP's_error_in_b_in_HSE06_percent": 2}}, "²⁹Si": {"I": "1/2", "γ/2π_MHz/T": -8.465, "natural_abundance_percent": 4.6832, "tests_on_radicals": {"with s-like spin": {"all_electron_a_in_HSE06_MHz": -416, "VASP's_error_percent": {"HSE06": 1, "r²SCAN": -5, "PBEsol": 2}}, "with pure p spin": {"all_electron_a_in_HSE06_MHz": -145, "VASP's_error_percent": {"HSE06": 3, "r²SCAN": -15, "PBEsol": 8}}, "VASP's_error_in_b_in_HSE06_percent": -1}}}, "about_the_shells": "No symmetry was imposed on the runs. The approximate point group has those of the crystal's operations that keep the nearby atoms within 0.07 Å (0.2 Å in a flexible network, if its bonds match), and the main spins and their couplings within 15%, in HSE06 or on a mesh if one was run. Spins and tensors are averaged over it, since the supercell and its k-point often have less symmetry than the defect. Where they split like nuclei by more than that, the group found is too low. A shell is the nuclei of one element that lie about as far from the defect's middle and whose principal values match within about 5% of the largest, by symmetry or by chance. Its values are their mean, and its place, neighbours and axis are those of one of them. Only the defect's own atoms, those with the most spin and the most strongly coupled are given, and none that lies nearly as close to the defect's image in the next cell. The values are for one frozen structure, whose spin can be gathered on fewer atoms than ESR finds. A real centre that hops or tunnels between like distortions shows their average, and one on another of the host's sites may differ.", "approximate_point_group": "C1", "shells": [{"nucleus": "³³S", "count": 1, "role": "the defect's own and the one with the most spin in HSE06", "place_Å": "-0.54 -0.63 0.76", "neighbours": "1 Si at 2.18 Å and 1 Ge at 2.25 Å", "spin_on_each_atom": {"HSE06": 0.834, "DD-PBE0": 0.872, "r²SCAN": 0.781, "PBEsol": 0.695}, "spin_in_its_sphere_in_HSE06": {"s": 0.017, "p": 0.517, "d": 0.002}, "isotropic_a_MHz": {"HSE06": 23.2, "DD-PBE0": 31.3, "r²SCAN": 53.9, "PBEsol": 19.1}, "axial_b_MHz": {"HSE06": 83.1, "DD-PBE0": 86.2, "r²SCAN": 77.3, "PBEsol": 69.9}, "principal_values_in_HSE06_MHz": [189, -61.1, -58.7], "axis_of_b_in_HSE06": "0.42 0.52 0.75", "quadrupole_coupling_eQVzz/h_MHz": {"HSE06": -30.6, "DD-PBE0": -32.8, "r²SCAN": -26.8, "PBEsol": -21.6}, "η_in_HSE06": 0.64}, {"nucleus": "⁷³Ge", "count": 1, "role": "the defect's own", "place_Å": "0.54 0.63 -0.76", "from_the_nearest_atom_with_the_most_spin_Å": 2.25, "neighbours": "3 O at 1.70 to 1.72 Å and 1 S at 2.25 Å", "spin_on_each_atom": {"HSE06": -0.003, "DD-PBE0": -0.003, "r²SCAN": -0.006, "PBEsol": -0.002}, "spin_in_its_sphere_in_HSE06": {"s": -0.003, "p": -0.009}, "isotropic_a_MHz": {"HSE06": 10.4, "DD-PBE0": 10.8, "r²SCAN": 9.93, "PBEsol": 9.78}, "axial_b_MHz": {"HSE06": 0.52, "DD-PBE0": 0.58, "r²SCAN": 0.56, "PBEsol": 0.4}, "principal_values_in_HSE06_MHz": [11.4, 9.92, 9.75], "axis_of_b_in_HSE06": "-0.54 -0.49 0.68", "quadrupole_coupling_eQVzz/h_MHz": {"HSE06": -43.8, "DD-PBE0": -47.4, "r²SCAN": -38.9, "PBEsol": -35.6}, "η_in_HSE06": 0.27}, {"nucleus": "¹⁷O", "count": 1, "place_Å": "0.47 -0.60 3.62", "from_the_nearest_atom_with_the_most_spin_Å": 3.04, "neighbours": "2 Si at 1.62 to 1.63 Å", "spin_on_each_atom": {"HSE06": 0.029, "DD-PBE0": 0.024, "r²SCAN": 0.037, "PBEsol": 0.045}, "spin_in_its_sphere_in_HSE06": {"s": 0.002, "p": 0.022}, "isotropic_a_MHz": {"HSE06": -12.3, "DD-PBE0": -12.2, "r²SCAN": -15.0, "PBEsol": -11.9}, "core's_part_of_a_in_HSE06_MHz": 3.45, "axial_b_MHz": {"HSE06": -4.56, "DD-PBE0": -3.66, "r²SCAN": -5.99, "PBEsol": -6.84}, "principal_values_in_HSE06_MHz": [-21.5, -7.78, -7.74], "axis_of_b_in_HSE06": "0.43 -0.28 0.86", "quadrupole_coupling_eQVzz/h_MHz": {"HSE06": -5.28, "DD-PBE0": -5.42, "r²SCAN": -4.97, "PBEsol": -4.88}, "η_in_HSE06": 0.36}, {"nucleus": "¹⁷O", "count": 1, "place_Å": "-0.70 -3.44 0.15", "from_the_nearest_atom_with_the_most_spin_Å": 2.88, "neighbours": "2 Si at 1.62 Å", "spin_on_each_atom": {"HSE06": 0.028, "DD-PBE0": 0.022, "r²SCAN": 0.036, "PBEsol": 0.043}, "spin_in_its_sphere_in_HSE06": {"s": 0.002, "p": 0.022}, "isotropic_a_MHz": {"HSE06": -11.8, "DD-PBE0": -11.7, "r²SCAN": -13.9, "PBEsol": -10.6}, "core's_part_of_a_in_HSE06_MHz": 3.53, "axial_b_MHz": {"HSE06": -4.69, "DD-PBE0": -3.7, "r²SCAN": -6.08, "PBEsol": -6.84}, "principal_values_in_HSE06_MHz": [-21.1, -7.11, -7.03], "axis_of_b_in_HSE06": "0.02 0.99 0.13", "quadrupole_coupling_eQVzz/h_MHz": {"HSE06": -5.22, "DD-PBE0": -5.36, "r²SCAN": -4.92, "PBEsol": -4.83}, "η_in_HSE06": 0.3}, {"nucleus": "²⁹Si", "count": 1, "place_Å": "-2.44 0.31 1.30", "from_the_nearest_atom_with_the_most_spin_Å": 2.18, "neighbours": "3 O at 1.58 to 1.59 Å and 1 S at 2.18 Å", "spin_on_each_atom": {"HSE06": -0.002, "DD-PBE0": -0.002, "r²SCAN": -0.005, "PBEsol": -0.001}, "spin_in_its_sphere_in_HSE06": {"s": -0.002, "p": -0.006, "d": -0.001}, "isotropic_a_MHz": {"HSE06": 20.0, "DD-PBE0": 21.0, "r²SCAN": 21.0, "PBEsol": 17.9}, "axial_b_MHz": {"HSE06": 0.49, "DD-PBE0": 0.55, "r²SCAN": 0.59, "PBEsol": 0.38}, "principal_values_in_HSE06_MHz": [21.0, 19.7, 19.5], "axis_of_b_in_HSE06": "0.90 -0.06 -0.44"}, {"nucleus": "¹⁷O", "count": 1, "place_Å": "0.50 -0.50 -2.05", "from_the_nearest_atom_with_the_most_spin_Å": 3.0, "neighbours": "1 Si at 1.63 Å and 1 Ge at 1.72 Å", "spin_on_each_atom": {"HSE06": 0.024, "DD-PBE0": 0.018, "r²SCAN": 0.033, "PBEsol": 0.042}, "spin_in_its_sphere_in_HSE06": {"s": 0.001, "p": 0.02}, "isotropic_a_MHz": {"HSE06": -5.3, "DD-PBE0": -5.89, "r²SCAN": -6.64, "PBEsol": -3.95}, "core's_part_of_a_in_HSE06_MHz": 3.27, "axial_b_MHz": {"HSE06": -4.42, "DD-PBE0": -3.45, "r²SCAN": -5.95, "PBEsol": -7.01}, "principal_values_in_HSE06_MHz": [-14.1, -1.05, -0.7], "axis_of_b_in_HSE06": "-0.55 -0.30 0.78", "quadrupole_coupling_eQVzz/h_MHz": {"HSE06": -6.61, "DD-PBE0": -6.75, "r²SCAN": -6.27, "PBEsol": -6.14}, "η_in_HSE06": 0.31}, {"nucleus": "¹⁷O", "count": 1, "place_Å": "-2.05 1.40 2.37", "from_the_nearest_atom_with_the_most_spin_Å": 3.0, "neighbours": "2 Si at 1.58 to 1.63 Å", "spin_on_each_atom": {"HSE06": 0.031, "DD-PBE0": 0.025, "r²SCAN": 0.038, "PBEsol": 0.044}, "spin_in_its_sphere_in_HSE06": {"s": 0.001, "p": 0.026}, "isotropic_a_MHz": {"HSE06": -2.5, "DD-PBE0": -3.43, "r²SCAN": -4.13, "PBEsol": -1.18}, "core's_part_of_a_in_HSE06_MHz": 4.51, "axial_b_MHz": {"HSE06": -5.63, "DD-PBE0": -4.7, "r²SCAN": -6.91, "PBEsol": -7.4}, "principal_values_in_HSE06_MHz": [-13.8, 3.21, 3.06], "axis_of_b_in_HSE06": "0.81 -0.51 -0.30", "quadrupole_coupling_eQVzz/h_MHz": {"HSE06": -5.36, "DD-PBE0": -5.51, "r²SCAN": -5.04, "PBEsol": -4.97}, "η_in_HSE06": 0.33}, {"nucleus": "¹⁷O", "count": 1, "place_Å": "-2.63 -2.31 -1.19", "from_the_nearest_atom_with_the_most_spin_Å": 3.31, "neighbours": "2 Si at 1.62 Å", "spin_on_each_atom": {"HSE06": 0.014, "DD-PBE0": 0.013, "r²SCAN": 0.017, "PBEsol": 0.019}, "spin_in_its_sphere_in_HSE06": {"s": 0.001, "p": 0.009}, "isotropic_a_MHz": {"HSE06": -5.05, "DD-PBE0": -5.21, "r²SCAN": -6.26, "PBEsol": -4.54}, "core's_part_of_a_in_HSE06_MHz": 1.41, "axial_b_MHz": {"HSE06": -2.02, "DD-PBE0": -1.73, "r²SCAN": -2.53, "PBEsol": -2.74}, "principal_values_in_HSE06_MHz": [-9.09, -3.05, -3.01], "axis_of_b_in_HSE06": "0.52 0.71 0.47", "quadrupole_coupling_eQVzz/h_MHz": {"HSE06": -5.27, "DD-PBE0": -5.37, "r²SCAN": -5.0, "PBEsol": -4.98}, "η_in_HSE06": 0.38}], "agreement_between_methods": {"about": "Each is against HSE06. The overlap is 1 − Σ|s − s′|/Σ(|s| + |s′|) over all atoms, and is 1 where their spins are the same. The counts and the mean are over the shells above that have a principal value of 5 MHz or more in HSE06, and the mean is of the changes' sizes, in the principal value whose axis lies nearest to that of HSE06's largest.", "DD-PBE0": {"overlap_of_the_atoms'_spins": 0.96, "shells_with_the_same_sign_of_a": "8 of 8", "same_strongest_shell": true, "mean_change_in_the_largest_principal_value_percent": 7}, "r²SCAN": {"overlap_of_the_atoms'_spins": 0.94, "shells_with_the_same_sign_of_a": "8 of 8", "same_strongest_shell": true, "mean_change_in_the_largest_principal_value_percent": 19}, "PBEsol": {"overlap_of_the_atoms'_spins": 0.86, "shells_with_the_same_sign_of_a": "8 of 8", "same_strongest_shell": true, "mean_change_in_the_largest_principal_value_percent": 15}}, "host_crystal": {"space_group": "P3_221", "primitive_cell_Å": ["4.9192 0.0000 0.0000", "-2.4596 4.2602 0.0000", "0.0000 0.0000 5.4160"], "supercell_matrix": [[-2, 1, 0], [-2, -3, 0], [2, 1, 2]], "nearest_image_Å": 13}, "run_times": ["a rough start in PBEsol or PBEsol+U, an HSE06 relaxation, and the couplings in HSE06 and then in the three other methods, in VASP (144 atoms): 5,536 s on 16 vCPUs (Intel Xeon)."]}